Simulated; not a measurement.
{"formula": "BaH2", "space_group": "P6_3/mmc", "property": "surface energy and band edges", "of": {"face": "(0 0 0 1)", "termination": "half a plane of H, with BaH at 1.50 Å beneath it as cut"}, "method": {"name": "r²SCAN on a slab", "program": "dft"}, "notes": ["The cut leaves half of one plane on each side, and a face that ends in a whole plane can have very different values.", "The cut breaks 29.3 Ba–H (2.97 to 3.00 Å) bonds per nm², for the two new faces together.", "The slab is bare and stoichiometric. A learned potential (PET-OMat) chose its cut and starting positions, from which r²SCAN relaxed it, with its middle held.", "The remaining notes are on the crystal's structure and ground state.", "The gap in r²SCAN is typically 20 to 30% too narrow, by our tests."], "caution": "Some of these results are doubtful; see the notes after them.", "structure": {"cell": {"a": 4.439, "c": 5.995}, "sites": [["Ba", "2c", "1/3", "2/3", 0.25], ["H", "2a", 0, 0, 0], ["H", "2d", "1/3", "2/3", 0.75]], "relaxed_in": "r²SCAN", "starting_structure": "a calculated one from the Materials Cloud three-dimensional crystals database, as copied in the data set Massive Atomic Diversity", "slab": {"atoms": 48, "thickness_A": 24.0, "surface_cell": {"a": 4.44, "b": 7.69, "gamma": 90.0}}}, "values": {"surface_energy_J_per_m2": null, "ionisation_energy_eV": null, "electron_affinity_eV": null}, "ground_state": {"method": "r²SCAN", "program": "dft", "energy_above_hull_meV_per_atom": 20, "magnetic_order": "none"}, "notes_on_the_results": {"notes": ["More than 3.5 Å below the face, neighbouring atoms move 0.7 Å against each other as the slab relaxes, so it may no longer be a piece of this crystal. So its figures are unreliable, and none is given as a value.", "The remaining notes are on the crystal's structure and ground state.", "The crystal lies 20 meV per atom above another structure of this formula, a measured one (COD 8103886) in space group Pnma."], "on_the_method": {"known_error": "None applies, since it gives no value."}}, "run_times": {"this_property": ["The learned potential PET-OMat, first guess at the structure, which DFT may not use (6 atoms): 12 s on 4 vCPUs (AMD EPYC).", "The learned potential PET-OMat, screening and relaxations of candidate slabs, 3 runs (at most 128 atoms): from 83 s (1 face) to 4.3 min (13 faces) on 16 vCPUs (AMD EPYC), summing to 7.6 min.", "r²SCAN relaxation in a fixed cell, 6 runs (cell with vacuum): from 17 s (24 atoms, 12 k-points, 5 steps) to 60 s (48 atoms, 12 k-points, 8 steps) on 16 vCPUs (Intel Xeon), summing to 3.6 min.", "r²SCAN single point, 4 runs (cell with vacuum): from 13 s (36 atoms, 15 k-points) to 38 s (84 atoms, 9 k-points) on 16 vCPUs (Intel Xeon), summing to 1.8 min.", "r²SCAN single point, 6 runs: from 8 s (12 atoms, 75 k-points) to 69 s (36 atoms, 20 k-points, cell with vacuum) on 4 vCPUs (Intel Xeon), summing to 2.4 min.", "r²SCAN single point with band energies, 3 runs (cell with vacuum): from 51 s (48 atoms, 15 k-points, bands at 26 k-points) to 74 s (84 atoms, 9 k-points, bands at 20 k-points) on 16 vCPUs (Intel Xeon), summing to 2.9 min.", "r²SCAN single point with band energies (6 atoms, 100 k-points, bands at 1 k-point): 6 s on 4 vCPUs (Intel Xeon).", "HSE06 single point with band energies (6 atoms, 100 k-points, bands at 1 k-point): 8 s on 16 vCPUs (AMD EPYC).", "HSE06 single point (24 atoms, 9 k-points, cell with vacuum): 25 s on 16 vCPUs (Intel Xeon).", "Together these used 4.5 vCPU-hours.", "These runs were for 3 cuts of its faces together."]}}